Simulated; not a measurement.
{"formula": "Mn2Si", "space_group": "Immm", "property": "magnetic ground state among collinear orders", "method": {"name": "r²SCAN", "program": "dft", "known_error": "On metals of V to Ni other than oxides and halides in our tests, it told rightly whether a magnet has a net moment or is an antiferromagnet in 82 of 96, made strong magnets' net moments 14% too large on average, and gave moments to 13 of 22 that have no magnetic order. Its competing phases and elements may have used any of our builds. Put on one zero, their energies agreed within 0.13 meV per atom in nine of ten, but about one magnetic run in fifty ended in another state."}, "notes": ["The moments are spins alone, and a site's is that within a sphere whose radius is about 0.4 of its atom's shortest bond.", "Plain r²SCAN's moments in the antiferromagnetic metals that we tested were about right where the measured ones are large, but 1 to 2 μB too high where those are about 2 μB or less. Plain r²SCAN also gives moments, small or large, to many metals that have no magnetic order.", "r²SCAN's large moments on Mn made several metals' volumes over 5% too large in our tests."], "caution": "Some of these results are doubtful; see the notes after them.", "values": {"magnetic_order": "antiferromagnetic", "kind_of_order_is_decided_in_this_method": true, "net_moment_μB_per_formula_unit": 0.0, "site_moments_μB": {"Mn": [3.05, -3.05]}, "list_of_orders": [{"order": "the ground state's order (spins opposed in all of the Mn–Mn pairs at 2.48 Å, half at 2.63 Å and all at 2.79 Å)", "energy_meV_per_magnetic_atom": -148}, {"order": "spins opposed in all of the Mn–Mn pairs at 2.48 Å, none at 2.63 Å and none at 2.79 Å", "energy_meV_per_magnetic_atom": -61}, {"order": "spins opposed in all of the Mn–Mn pairs at 2.48 Å, half at 2.63 Å and none at 2.79 Å", "energy_meV_per_magnetic_atom": -53}, {"order": "spins opposed in none of the Mn–Mn pairs at 2.48 Å, half at 2.63 Å and all at 2.79 Å", "energy_meV_per_magnetic_atom": -39}, {"order": "parallel spins", "energy_meV_per_magnetic_atom": 0}]}, "structure": {"cell": {"a": 2.789, "b": 3.578, "c": 7.626}, "sites": [["Mn", "4i", 0, 0, 0.3372], ["Si", "2a", 0, 0, 0]], "relaxed_in": "r²SCAN", "starting_structure": "a calculated one from the Alexandria database"}, "ground_state": {"method": "r²SCAN", "program": "dft", "energy_above_hull_meV_per_atom": 128}, "notes_on_the_results": {"notes": ["By their coarse meshes of k-points, the list's energies can be several meV off.", "The crystal's relaxation began in space group C2/m with 6 atoms in the primitive cell, and ended within 0.03 Å of the higher symmetry of space group Immm.", "Another structure of this formula, one built by analogy with a form of Ni₂Si, in space group Pnma, lies 50 meV per atom below the crystal.", "Spins are opposed in all of the Mn–Mn pairs at 2.48 Å and in half at 2.63 Å.", "This is the lowest state found from 26 collinear starts. The list's distances and energies, per Mn, are from rougher runs with fewer k-points, on one structure close to the final one. With the two compared states relaxed and with the full k-points, this state lies 74 meV per Mn below the state that parallel spins led to. Some spins of a parallel start turned over by themselves, so there is no relaxed parallel state to compare with. The list leaves out further states, from −24 up.", "In its magnetic order, a distortion strains the crystal by up to 1.8% and shifts atoms by up to 0.01 Å, which is averaged out in the structure that is given."]}}